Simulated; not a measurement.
{"formula": "PbSe", "space_group": "Fm-3m", "property": "surface energy and band edges", "of": {"face": "(2 1 0)", "termination": "half a plane of PbSe, with PbSe at 1.37 Å beneath it as cut"}, "method": {"name": "r²SCAN+rVV10 on a slab, with HSE06 for the band edges that are marked so", "program": "dft", "known_error": "In our tests on ten faces, ionisation energies were on average 0.4 eV off in HSE06 and 0.8 in r²SCAN, and up to 1.1 and 1.7 too low (MgO), and seven faces' affinities 0.3 and 0.4 eV off on average, and up to 0.9 and 1.2; the surface energy is untested."}, "notes": ["The cut leaves half of one plane on each side, and a face that ends in a whole plane can have very different values.", "The cut breaks 14.2 Pb–Se (3.07 Å) bonds per nm², for the two new faces together.", "The slab is bare and stoichiometric. A learned potential (PET-OMat) chose its cut and starting positions, from which r²SCAN+rVV10 relaxed it, with its middle held. A reconstruction may have been missed.", "The remaining notes are on the crystal's structure and ground state.", "Without spin–orbit coupling, the gap in r²SCAN+rVV10 of a compound of Pb, Bi or Po can be far wider than the real one, as it is in PbTe and Bi₂Te₃.", "With spin–orbit coupling a gap in r²SCAN+rVV10 is usually too narrow, so it needn't be nearer the real one than the gap without."], "caution": "Some of these results are doubtful; see the notes after them.", "structure": {"cell": {"a": 6.14}, "sites": [["Pb", "4a", 0, 0, 0], ["Se", "4b", 0.5, 0.5, 0.5]], "relaxed_in": "r²SCAN+rVV10", "starting_structure": "a calculated one from the Materials Project", "slab": {"atoms": 60, "thickness_A": 20.6, "surface_cell": {"a": 6.14, "b": 13.73, "gamma": 90.0}}}, "values": {"surface_energy_J_per_m2": 0.49, "ionisation_energy_eV": 4.51, "electron_affinity_eV": 3.94, "ionisation_energy_hse06_eV": 4.57, "electron_affinity_hse06_eV": 3.85, "gap_at_face_eV": 0.56, "tensile_surface_stress_averaged_over_directions_N_per_m": 0.2, "outer_atoms_move_out_from_slab_middle_A": {"Se": -0.14, "Pb": -0.19}}, "measured": ["Measured on PbSe (Fm-3m): electron affinity 4.2 eV."], "ground_state": {"method": "r²SCAN+rVV10", "program": "dft", "energy_above_hull_meV_per_atom": 0, "magnetic_order": "none"}, "notes_on_the_results": {"notes": ["The values leave out spin–orbit coupling, which takes the crystal's gap from 0.56 to 0.00 eV, and can move both band edges. If it inverts the bands, the real face may have states that cross the gap.", "Another cut of this face gives 0.46 J/m².", "The remaining notes are on the crystal's structure and ground state.", "The crystal's relaxation began in space group Pnma with 8 atoms in the primitive cell, and ended within 0.03 Å of the higher symmetry of space group Fm-3m.", "An estimate puts this formula's other structure higher. It rests on a stored DFT result in the DFT code's r²SCAN+rVV10."]}, "run_times": {"this_property": ["The learned potential PET-OMat, first guess at the structure, which DFT may not use (2 atoms): 8 s on 4 vCPUs (AMD EPYC).", "The learned potential PET-OMat, screening and relaxations of candidate slabs, 3 runs (at most 128 atoms): from 24 s (1 face) to 69 s (8 faces) on 16 vCPUs (AMD EPYC), summing to 2.1 min.", "r²SCAN+rVV10 relaxation in a fixed cell (10 atoms, 36 k-points, cell with vacuum, 4 steps): 13 s on 4 vCPUs (AMD EPYC).", "r²SCAN+rVV10 relaxation in a fixed cell, 7 runs (cell with vacuum): from 12 s (14 atoms, 36 k-points, 4 steps) to 84 s (60 atoms, 8 k-points, 4 steps) on 16 vCPUs, summing to 3.8 min.", "r²SCAN+rVV10 single point, 9 runs: from 6 s (2 atoms, 539 k-points) to 27 s (4 atoms, 375 k-points) on 4 vCPUs (AMD EPYC), summing to 2.1 min.", "r²SCAN+rVV10 single point, 7 runs (cell with vacuum): from 9 s (22 atoms, 25 k-points) to 52 s (60 atoms, 15 k-points) on 16 vCPUs (AMD EPYC), summing to 2.5 min.", "r²SCAN+rVV10 single point with band energies, 4 runs (cell with vacuum): from 22 s (14 atoms, 49 k-points, bands at 23 k-points) to 86 s (60 atoms, 15 k-points, bands at 14 k-points) on 16 vCPUs (AMD EPYC), summing to 2.8 min.", "r²SCAN+rVV10 single point with band energies, 2 runs (2 atoms, bands at 1 k-point): 3 s (6×6×6 k-mesh) and 4 s (7×7×7 k-mesh) on 4 vCPUs (AMD EPYC).", "HSE06 single point (2 atoms, 6×6×6 k-mesh): 6 s on 16 vCPUs (AMD EPYC).", "HSE06 single point, 3 runs (cell with vacuum): from 29 s (10 atoms, 16 k-points) to 5.7 min (22 atoms, 9 k-points) on 16 vCPUs (AMD EPYC), summing to 10 min.", "HSE06 single point (44 atoms, 6 k-points, cell with vacuum): 43 min on 32 vCPUs (AMD EPYC).", "Together these used 29 vCPU-hours.", "These runs were for 4 cuts of its faces together."]}}